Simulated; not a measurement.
{"formula": "MgFeTi(PO4)3", "space_group": "R3c", "property": "Bader charges", "method": {"name": "r²SCAN+U (U = 2.5 eV on Fe and 1.4 eV on Ti), with Bader's analysis of the density", "program": "our DFT code", "known_error": "In our tests on over 100 crystals, our DFT code's and VASP's mean charges of an element differed by 0.01 e in the median, and by about 0.3 e at most, in perchlorates, where our DFT code's match a calculation with all the electrons."}, "notes": ["Sites are numbered by element in the order of the structure's list, and are given only where an element's atoms differ by 0.05 e or more.", "A Bader charge is not an oxidation state: in a salt it's usually smaller, and in an alloy it also counts how the atoms share the space.", "Our own script averages the atoms' charges, and gives any maximum of the density on a bond between two like atoms of a non-metal or metalloid to those atoms.", "The remaining notes are on the crystal's structure and ground state.", "In our tests on oxides, the gap in r²SCAN with a U missed measured ones by 0.5 eV on average, and was about as often too wide as too narrow.", "r²SCAN+U can choose the wrong magnetic order, or give one to a crystal that really has none."], "values": {"mean_charges_e": {"Mg": 1.8, "Fe": 2.07, "Ti": 2.48, "P": 3.91, "O": -1.51}, "charges_of_unlike_sites_e": {"O1": -1.43, "O2": -1.53, "O3": -1.5, "O4": -1.56}, "mean_basin_volumes_Å3": {"Mg": 5.2, "Fe": 7.4, "Ti": 6.9, "P": 2.8, "O": 15.5}}, "structure": {"cell": {"a": 8.553, "c": 20.486}, "sites": [["Mg", "6a", 0, 0, 0.0004], ["Fe", "6a", 0, 0, 0.1425], ["Ti", "6a", 0, 0, 0.3541], ["P", "18b", 0.0383, 0.3702, 0.4139], ["O", "18b", 0.0032, 0.1913, 0.8085], ["O", "18b", 0.0175, 0.1809, 0.4237], ["O", "18b", 0.1447, 0.463, 0.3535], ["O", "18b", 0.166, 0.4824, 0.7397]], "relaxed_in": "r²SCAN+U (U = 2.5 eV on Fe and 1.4 eV on Ti)", "starting_structure": "a calculated one from the Materials Project"}, "ground_state": {"method": "r²SCAN+U", "program": "our DFT code", "energy_above_hull_meV_per_atom": 3, "magnetic_order": "antiferromagnetic"}, "run_times": {"this_property": ["Our DFT code, r²SCAN+U single point with Bader charges (36 atoms, 108 k-points, spin-polarised): 70 s on 16 vCPUs (AMD EPYC)."]}}